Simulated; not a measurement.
{"formula": "SrBiO2Cl", "space_group": "Cmcm", "property": "Seebeck coefficient against doping and temperature", "of": {"carriers": "electrons"}, "method": {"name": "Boltzmann equation at a constant relaxation time, on r²SCAN's bands with spin–orbit coupling", "program": "The DFT code and BoltzTraP2 26.3.1", "known_error": "In our only tests with gaps over 1 eV in r²SCAN, on three oxides and TiCoSb, whose gaps reach 2.2 eV, it fell short of all 14 measured coefficients, typically by a third."}, "notes": ["BoltzTraP2 interpolated the bands from 273 k-points that symmetry leaves distinct, and misses further points near the edges by about 1 meV.", "Each mass is that of one parabolic band with as many electrons and the same conductivity or Seebeck coefficient.", "The values without an axis are for grains of all orientations side by side.", "While one sign of carrier conducts, the coefficient depends on how the relaxation time changes with energy, and not on its length. The second set of values has scattering in proportion to the density of states, which in doped crystals missed measurements by more, nearly always falling short, and sometimes had the wrong sign.", "The highest power factor is sought among the dopings of 10¹⁷ to 10²¹ per cm³ that give the coefficient the carriers' own sign, and leave the Fermi level within 0.5 eV of the gap.", "Doping only moves the Fermi level in the static crystal's bands, which is crude at 10²¹ per cm³. Phonon drag and polarons are left out, and whether the crystal can be so doped or so heated isn't calculated.", "The remaining notes are on the crystal's structure and ground state.", "With spin–orbit coupling a gap in r²SCAN is usually too narrow, so it needn't be nearer the real one than the gap without."], "structure": {"cell": {"a": 5.734, "b": 12.461, "c": 5.612}, "sites": [["Sr", "4c", 0, 0.1096, 0.25], ["Bi", "4c", 0, 0.4182, 0.25], ["O", "8e", 0.267, 0, 0], ["Cl", "4c", 0, 0.7556, 0.25]], "relaxed_in": "r²SCAN", "starting_structure": "a calculated one from the Materials Project"}, "values": {"net_doping_per_cm3": [1e+18, 1e+19, 1e+20, 1e+21], "seebeck_coefficient_microvolt_per_K": {"300 K": [-620, -423, -236, -73], "600 K": [-702, -504, -307, -115], "900 K": [-736, -538, -339, -142]}, "seebeck_coefficient_with_scattering_by_density_of_states_microvolt_per_K": {"300 K": [-535, -339, -164, -71], "600 K": [-662, -465, -274, -113], "900 K": [-717, -519, -323, -139]}, "seebeck_coefficient_by_axis_microvolt_per_K": {"a": {"300 K": [-602, -405, -220, -64], "600 K": [-683, -484, -288, -91], "900 K": [-712, -514, -315, -113]}, "b": {"300 K": [-593, -396, -208, -49], "600 K": [-669, -471, -274, -82], "900 K": [-702, -504, -305, -107]}, "c": {"300 K": [-630, -433, -244, -78], "600 K": [-710, -512, -315, -122], "900 K": [-744, -545, -347, -149]}}, "conductivity_over_relaxation_time_1e18_per_ohm_m_s": {"300 K": [0.023, 0.23, 2.2, 19], "600 K": [0.02, 0.2, 2.0, 18], "900 K": [0.018, 0.18, 1.8, 17]}, "conductivity_over_relaxation_time_by_axis_1e18_per_ohm_m_s": {"a": {"300 K": [0.01, 0.1, 0.96, 7.2], "600 K": [0.0078, 0.078, 0.76, 6.1], "900 K": [0.0064, 0.063, 0.62, 5.1]}, "b": {"300 K": [0.01, 0.1, 0.93, 5.8], "600 K": [0.0069, 0.069, 0.66, 4.8], "900 K": [0.0054, 0.053, 0.52, 4.0]}, "c": {"300 K": [0.049, 0.49, 4.8, 45], "600 K": [0.046, 0.46, 4.5, 43], "900 K": [0.043, 0.43, 4.3, 41]}}, "fermi_level_above_the_conduction_band_bottom_eV": {"300 K": [-0.12, -0.06, 0.01, 0.12], "600 K": [-0.3, -0.18, -0.05, 0.11], "900 K": [-0.49, -0.31, -0.13, 0.09]}, "conductivity_mass_in_electron_masses": {"300 K": [1.2, 1.2, 1.3, 1.5], "600 K": [1.4, 1.4, 1.4, 1.6], "900 K": [1.5, 1.5, 1.6, 1.7]}, "seebeck_mass_in_electron_masses": {"300 K": [2.7, 2.7, 2.8, 2.5], "600 K": [2.5, 2.5, 2.5, 2.1], "900 K": [2.2, 2.2, 2.2, 1.9]}, "highest_power_factor_over_relaxation_time_1e10_W_per_m_K2_s": {"300 K": 16, "600 K": 28, "900 K": 35}, "doping_at_that_power_factor_per_cm3": {"300 K": 3e+20, "600 K": 5e+20, "900 K": 6e+20}, "seebeck_coefficient_at_that_power_factor_microvolt_per_K": {"300 K": -150, "600 K": -175, "900 K": -181}, "gap_of_these_bands_eV": 3.58}, "ground_state": {"method": "r²SCAN", "program": "dft", "energy_above_hull_meV_per_atom": 0, "magnetic_order": "none"}, "notes_on_the_results": {"notes": ["The bands have a gap of 3.58 eV, against a gap of 3.87 eV without spin–orbit coupling.", "Within 0.3 eV of their bottom, the conduction bands have minima at a point near k = (0.33, 0, 0) (2 valleys). Here k is in the reciprocal axes of the conventional cell. Valleys with a barrier of under 15 meV between them count as one.", "The remaining notes are on the crystal's structure and ground state.", "Without spin–orbit coupling, a wide gap in r²SCAN of an oxide of Bi is typically within about 10% of the measured edge of absorption."]}, "run_times": {"this_property": ["r²SCAN+SOC single point with band energies, 3 runs (10 atoms, 48 k-points): from 12 s (bands at 42 k-points) to 26 s (bands at 162 k-points) on 16 vCPUs (AMD EPYC), summing to 59 s.", "BoltzTraP2, band interpolation and Boltzmann transport (10 atoms, 8 bands, 273 irreducible k-points): 5 s on 4 vCPUs (AMD EPYC).", "BoltzTraP2, band interpolation and search for valleys (10 atoms, 8 bands, 273 irreducible k-points): 3 s on 4 vCPUs (AMD EPYC).", "Together these used 16 vCPU-minutes."]}}